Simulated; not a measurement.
{"formula": "Ag2Al2Se3S", "space_group": "C2", "property": "point defect", "of": {"defect": "Co on Al's site"}, "method": {"name": "HSE06 supercell at one k-point, with the atoms held where r²SCAN left them after a search in PBEsol, and corrected for its size", "program": "VASP 6.6.1, with our DFT code for the band gap and the permittivities, and pydefect 0.10.1 for the correction", "known_error": "Twelve levels of V to Ni in five semiconductors, none an oxide or halide, lay 0.2 eV too near the valence band on average and up to 0.75."}, "notes": ["Charges from +4 to −2 were calculated, in a supercell of 48 atoms whose images lie 10.9 Å apart. There, at one mean-value k-point, away from Γ, VASP relaxed 34 defect structures with PBEsol, and then, with r²SCAN, the best at each charge that the defect held. A relaxation stops, often at its first step in the second functional, once it is predicted to gain under 4 meV more in the first or 8 meV in the second, and that gain is counted. One that runs out of steps may have up to 50 meV left. The size correction (after Kumagai and Oba) uses a static permittivity of 8.0 to 8.5 by axis.", "VASP then ran HSE06 on five of the defect's structures and on the perfect cell, with the atoms held. Those are the states that were stable in r²SCAN or might become so, with any other spin that lay lowest in PBEsol but that neither of the two could hold, and the hybrid hasn't tested any other charge. The valence-band top is the perfect cell's highest level, moved by r²SCAN's step from its k-point to the true top, and the gap of 2.5 eV is HSE06's by our DFT code.", "An electron that might trap itself beside it wasn't sought. Only the nearest neighbours are listed, so longer bonds may be left out.", "The remaining notes are on the crystal's structure and ground state.", "r²SCAN puts Cu's and Ag's filled d levels too high, so such a compound's gap is typically 0.6 to 1.1 eV too narrow, and can close."], "caution": "Some of these results are doubtful; see the notes after them.", "structure": {"cell": {"a": 12.223, "b": 5.982, "c": 5.883, "beta": 118.28}, "sites": [["Ag", "4c", 0.1158, 0, 0.8415], ["Al", "4c", 0.1233, 0.489, 0.3775], ["Se", "2a", 0, 0.7069, 0], ["Se", "4c", 0.2539, 0.7348, 0.7204], ["S", "2b", 0, 0.296, 0.5]], "relaxed_in": "r²SCAN", "starting_structure": "a calculated one from the Open Quantum Materials Database"}, "values": {"host_band_gap_eV": 2.5, "stable_charges": [1, 0, -1], "transition_levels": [{"charges": "+1/0", "above_valence_band_eV": 0.01, "below_conduction_band_eV": 2.49}, {"charges": "0/-1", "above_valence_band_eV": 0.38, "below_conduction_band_eV": 2.12}]}, "ground_state": {"method": "r²SCAN", "program": "our DFT code", "energy_above_hull_meV_per_atom": 3, "magnetic_order": "none"}, "notes_on_the_results": {"notes": ["As the Fermi level rises through the gap, the defect's charge goes from +1 to 0, then −1. (+1/0) lies 0.01 eV above the valence-band top and 2.49 eV below the conduction-band bottom. (0/−1) lies 0.38 eV above the valence-band top and 2.12 eV below the conduction-band bottom.", "Counting from the valence-band top, the study from r²SCAN's energies, in the same gap, has (+2/0) at 0.01 eV; (0/−1) at 0.98 eV. Not all of that study's levels are settled.", "At a charge of 0, with four unpaired electrons and 73% of the atoms' spin on one Co, it has 1 S at 2.24 Å and 3 Se at 2.37 Å, where Al had 1 S at 2.27 Å and 3 Se at 2.39 Å. At a charge of −1, with three unpaired electrons and 92% of the atoms' spin on one Co, it has 1 S at 2.27 Å and 3 Se at 2.41 Å, where Al had 1 S at 2.27 Å and 3 Se at 2.39 Å. At a charge of +1, with three unpaired electrons and 77% of the atoms' spin on one Co, it has 1 S at 2.22 Å and 3 Se at 2.36 Å, where Al had 1 S at 2.27 Å and 3 Se at 2.39 Å.", "In HSE06 some of the charge is in a band at a charge of +4, so that state is left out.", "At a charge of +4 and +2 at least one starting structure didn't settle, or rearranged the whole cell, and is left out. Where Co has a partly filled d or f shell, its levels are less sure, since its structures and spins come from semilocal functionals, and a hybrid too can misplace such a shell.", "The level (+1/0) lies so near the valence-band top that the charge +1 may not be stable. HSE06 often makes so wide a gap too narrow, by a few tenths of an eV or, in the widest, by over 2 eV, so levels may lie further from one edge or both than is given, and one just inside the true gap may be missed."]}, "run_times": {"this_property": ["Our DFT code, r²SCAN single point (8 atoms, 60 k-points): 11 s on 4 vCPUs (AMD EPYC).", "Our DFT code, HSE06 single point with band energies (8 atoms, 60 k-points, bands at 3 k-points): 76 s on 16 vCPUs (AMD EPYC).", "Our DFT code, r²SCAN single point with band energies (8 atoms, 5×5×5 k-mesh, bands at 4 k-points): 15 s on 4 vCPUs (AMD EPYC).", "Our DFT code, r²SCAN DFPT Γ-point phonons, permittivity and Born charges with their ground state (8 atoms, 75 k-points, further k-points of its own for the field's response): 47 s on 16 vCPUs (AMD EPYC).", "pydefect, finite-size charge corrections, 43 runs: 2 to 4 s each on 4 vCPUs (AMD EPYC), summing to 1.9 min.", "Its runs, timed or not, include those on the perfect crystal, and the semilocal search for the defect's structures."]}}